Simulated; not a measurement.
{"property": "how strain changes a point defect's energies", "host": "B2 NiAl", "formula": "NiAl", "defect": "Ru on a site of Ni", "symbol": "Ru_Ni", "method": "Plane-wave PAW DFT, in a supercell of 128 sites with 6×6×6 k-points, Methfessel–Paxton smearing of 0.2 eV and the defect's own symmetry, at 0 K and without vibrations, dispersion or spin–orbit coupling. It started on that site and was rattled and relaxed, and no other site was searched. PBEsol relaxed the atoms to 0.005 eV/Å without strain, and to 0.01 at each strain of the series. r²SCAN and RPBE each moved the atoms again, without strain. Each method has its own lattice and elastic constants, and its cutoff's middle is 390 eV in PBEsol, 570 eV in r²SCAN and 390 eV in RPBE. Each relaxed cell was searched for lower electronic states of that symmetry. A strained one starts from the unstrained structure and magnetic order, so another form may come lower under strain. Dipoles come from the stress less the perfect supercell's, averaged over the defect's own symmetry.", "known_error": "On about 4×4×4 k-points the main method (PBEsol, or RPBE in Fe, Co and Ni) missed 63 measured volumes of solutes and vacancies in elemental metals by just over 25% of their mean size on average, with every clear sign right, which narrowly fails a mark that was set beforehand. It was worst in iron and for both vacancies that were checked, whose contractions came out about twice the measured ones. No compound was checked. The series' departures from straight lines depend on the k-mesh, and are unsure.", "definitions": "Strain and stress are positive in tension. The conventional cell's a lies along x and its b in the plane of x and y, and tensors are listed as xx, yy, zz, yz, xz and xy. The elastic dipole is minus the formation energy's slope in the strain, with the atoms' chemical potentials fixed. The relaxation volume is that energy's slope in the pressure, where 1 Å³ is 6.24 meV/GPa. It's the crystal's change of volume at a fixed number of sites. An atom's listed neighbours are only its nearest, and may leave out bonds that are over about a tenth longer. Under biaxial strain the crystal is a film on the named plane with a free face, and under uniaxial stress a bar along the named direction with free sides, both by linear elasticity.", "notes": [], "host_crystal": {"space_group": "Pm-3m", "a_b_c_Å": {"PBEsol": [2.862, 2.862, 2.862], "r²SCAN": [2.864, 2.864, 2.864], "RPBE": [2.916, 2.916, 2.916]}, "volume_per_atom_Å3": {"PBEsol": 11.72, "r²SCAN": 11.74, "RPBE": 12.4}, "bulk_modulus_GPa": {"PBEsol": 173, "r²SCAN": 176, "RPBE": 149}, "elastic_constants_in_PBEsol_GPa": {"C11": 225, "C12": 147, "C44": 128}}, "structure_in_PBEsol": {"point_group_within_0.04_Å": "m-3m", "in_words": "One Ru has 8 Al at 2.51 Å, and lies on a site of Ni, which in the perfect crystal has 8 neighbours at a mean 2.48 Å.", "nearest_atoms_Å": ["Ru 0.00 0.00 0.00", "Al 1.45 1.45 1.45", "Al -1.45 1.45 1.45", "Al -1.45 -1.45 1.45", "Al 1.45 1.45 -1.45", "Al -1.45 1.45 -1.45", "Al 1.45 -1.45 1.45", "Al -1.45 -1.45 -1.45", "Al 1.45 -1.45 -1.45"]}, "Bader_charges_and_volumes_in_PBEsol": "Ru -2.76 e and 23.0 Å³; the perfect host's Al +1.74 e and 6.2 Å³; the perfect host's Ni -1.74 e and 17.2 Å³", "elastic_dipole_eV": {"PBEsol": [3.9, 3.9, 3.9, 0.0, 0.0, 0.0], "r²SCAN": [4.1, 4.1, 4.1, 0.0, 0.0, 0.0], "RPBE": [3.2, 3.2, 3.2, 0.0, 0.0, 0.0]}, "relaxation_volume_Å3": {"PBEsol": 3.6, "r²SCAN": 3.7, "RPBE": 3.4}, "slopes_of_the_formation_energy": {"meV_per_%_of_biaxial_strain": {"(0 0 1)": {"PBEsol": -27, "r²SCAN": -29, "RPBE": -22}}, "meV_per_%_of_strain_under_uniaxial_stress": {"[1 0 0]": {"PBEsol": -8, "r²SCAN": -9, "RPBE": -7}}}, "agreement_of_the_methods": "Each of the defect's volumes and slopes has 3 methods. Of the 3 that aren't close to zero, they agree on every sign, and their range is a median 25% of the largest size.", "series_in_PBEsol": {"hydrostatic_pressure": {"volume_change_%": [-1.5, 0.0, 1.5], "pressure_GPa": [2.68, 0.0, -2.5], "defect": {"change_in_formation_energy_meV": [60, 0, -56], "mean_distance_from_Ru_to_its_8_nearest_Al_Å": [2.5, 2.512, 2.524]}}, "biaxial_strain_on_(0 0 1)": {"strain_%": [-2.0, -1.0, 0.0, 1.0, 2.0], "stress_GPa": [-3.42, -1.75, 0.0, 1.86, 3.87], "volume_change_per_unit_strain": 0.69, "defect": {"change_in_formation_energy_meV": [65, 30, 0, -26, -54], "mean_distance_from_Ru_to_its_8_nearest_Al_Å": [2.502, 2.507, 2.512, 2.517, 2.523]}}, "uniaxial_stress_along_[1 0 0]": {"strain_%": [-1.0, 0.0, 1.0], "stress_GPa": [-1.16, 0.0, 1.02], "volume_change_per_unit_strain": 0.21, "defect": {"change_in_formation_energy_meV": [9, 0, -7], "mean_distance_from_Ru_to_its_8_nearest_Al_Å": [2.511, 2.512, 2.514]}}}, "run_times": ["PBEsol relaxation, in the DFT code (128 atoms): 35 s on 32 vCPUs (AMD EPYC).", "PBEsol relaxation and search for lower states of the perfect supercell, in the DFT code (128 atoms): 56 s on 32 vCPUs (AMD EPYC).", "PBEsol relaxation and search for lower states, in the DFT code (128 atoms): 205 s on 32 vCPUs (AMD EPYC).", "PBEsol relaxations and searches for lower states under strain of the perfect supercell, in the DFT code, 3 runs (128 atoms): 116 to 393 s each on 32 vCPUs (AMD EPYC).", "PBEsol relaxations and searches for lower states under strain, in the DFT code, 3 runs (128 atoms): 185 to 1,277 s each on 32 vCPUs (AMD EPYC).", "r²SCAN relaxation and search for lower states of the perfect supercell, in the DFT code (128 atoms): 123 s on 32 vCPUs (AMD EPYC).", "r²SCAN relaxation and search for lower states, in the DFT code (128 atoms): 291 s on 32 vCPUs (AMD EPYC).", "RPBE relaxation and search for lower states of the perfect supercell, in the DFT code (128 atoms): 76 s on 32 vCPUs (AMD EPYC).", "RPBE relaxation and search for lower states, in the DFT code (128 atoms): 126 s on 32 vCPUs (AMD EPYC)."]}